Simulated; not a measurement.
{"formula": "Zr2Ru5Si2Sb", "space_group": "P4/mbm", "property": "Mössbauer parameters", "of": {"nucleus": "99Ru"}, "method": {"name": "r²SCAN", "program": "dft", "known_error": "In our tests its isomer shifts missed 11 measured ones by 0.06 mm/s on average, of a range of 1.9."}, "notes": ["The parameters are for atoms at rest. Velocities are for the γ ray of 89.4 keV. The coupling is eQVzz, for the excited level's tabulated quadrupole moment Q of +231 mb (Stone, IAEA, INDC(NDS)-0833, 2021). A site's number counts its element's sites in the structure's order.", "The hyperfine field rests on the calculated magnetic order, leaves out its orbital and dipolar parts, which can be as large, and isn't given as a value. In our tests on two oxides, with parallel spins, it was 0.9 and 2.9 times the measured one.", "The isomer shift is against Ru metal, from the density at the nucleus by a straight line that is fitted to the measured shifts of 11 sites. Four of those are complex ions, which we calculated in salts of our own choice. We haven't compared this nucleus's calculated couplings with measured ones.", "Spin–orbit coupling is left out, which can move the gradients at and beside Sb. In our tests it moved some heavy elements' by next to nothing, and Bi's in Bi₂Se₃ by over half.", "The gradients are those of the magnetic state, whose order, uneven filling of the orbitals or slight distortion can give a site a gradient or an asymmetry that the structure's symmetry forbids."], "caution": "The crystal's structure or ground state is in some doubt; see the notes after the results.", "structure": {"cell": {"a": 9.655, "c": 3.353}, "sites": [["Zr", "4g", 0.1741, 0.6741, 0], ["Ru", "2c", 0, 0.5, 0.5], ["Ru", "8j", 0.0712, 0.2119, 0.5], ["Si", "4g", 0.3769, 0.8769, 0], ["Sb", "2a", 0, 0, 0]], "relaxed_in": "r²SCAN", "starting_structure": "a guess, made by putting other elements into another crystal's structure, and relaxing or resizing it with learned potentials"}, "values": {"sites": {"Ru1": {"isomer_shift_mm_per_s": -0.21, "quadrupole_coupling_mm_per_s": 0.63, "Vzz_1e21_V_per_m2": 8.12, "asymmetry": 0.19, "Vzz_axis": "along c", "contact_hyperfine_field_T": null}, "Ru2": {"isomer_shift_mm_per_s": -0.46, "quadrupole_coupling_mm_per_s": 0.56, "Vzz_1e21_V_per_m2": 7.29, "asymmetry": 0.68, "Vzz_axis": "along c", "contact_hyperfine_field_T": null}}, "mean_isomer_shift_mm_per_s": -0.41}, "ground_state": {"method": "r²SCAN", "program": "dft", "energy_above_hull_meV_per_atom": 16, "magnetic_order": "ferromagnetic", "kind_of_order_is_decided_in_this_method": false}, "notes_on_the_results": {"notes": ["At Ru1 the calculation gives a contact hyperfine field of −1.0 T, counted as positive along the crystal's net spin moment.", "At Ru2 the calculation gives a contact hyperfine field of +0.3 T, counted as positive along the crystal's net spin moment.", "By Löwdin's projections, Ru1's d orbitals hold 7.53 electrons, and dxy + dx²−y² − (dxz + dyz)/2 − dz² is −0.02, with z along the axis of Vzz; Ru2's d orbitals hold 7.55 electrons, and dxy + dx²−y² − (dxz + dyz)/2 − dz² is +0.01, with z along the axis of Vzz. These counts move charge from anions to cations, so they compare only between sites with like neighbours, and to about 0.03 electron. A positive imbalance makes Vzz more positive, but uneven p orbitals, which aren't counted, often outweigh it.", "The remaining notes are on the crystal's structure and ground state.", "The magnetic order is undecided, since the lowest states are too close to rank with confidence. DFT often gives a metal weak moments that the real one lacks, so this one's may not be real."]}, "run_times": {"this_property": ["r²SCAN single point with electric field gradients, 2 runs (20 atoms, spin-polarised): 49 s (288 k-points) and 1.7 min (600 k-points) on 16 vCPUs (AMD EPYC).", "r²SCAN single point (20 atoms, 288 k-points, spin-polarised): 62 s on 16 vCPUs (AMD EPYC).", "Together these used 57 vCPU-minutes."]}}